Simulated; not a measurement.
{"material": "amorphous Sn₅₁Al₃₀Si₁₉ oxide", "family": "amorphous oxide semiconductors", "design": {"base": "Sn", "second": "Al", "second_percent": 30, "third": "Si", "third_percent": 19, "fourth": null, "fourth_percent": 0}, "nominal_atomic_percent": {"Al": 10.53, "O": 64.91, "Si": 6.67, "Sn": 17.89}, "method": "One cell of this glass, which learned potentials quenched from the melt and DFT then relaxed. One cell's values scatter about the glass's. Springs kept the hot anions from pairing. So fast a quench leaves more disorder than a real glass has, and the composition may really crystallise or unmix. VASP then calculated the cells in r²SCAN+rVV10 at one k-point, without spin. A cell counts as relaxed if no force is over 0.15 eV/Å. A learned potential proposes how the ions follow a strain or a field, and directions in which it slides are pinned. That can leave one cell's modulus a fifth too high. The moduli are Voigt's averages, an upper bound. Neighbours are counted within 1.32 times the cation's usual distance to its three nearest anions, and their means are over the cations. The mean bond length averages each kind of bond's median. The formation energy is from the elements' crystals and molecules, whose runs had their own cutoff and k-meshes, with no correction. The electrons' responses are plain r²SCAN's. The spectrum is of independent electrons on a finer mesh, with the empty bands raised by HSE06's shift. Tauc's line is fitted where α is 30,000 to 200,000 per cm, and no gap is given where it ends well below the cells' lowest transitions. The index is at 633 nm, from ε∞ in a finite field, with that spectrum's dispersion.", "check_against_measurements": {"summary": "Against measurements on dense films and bulk glasses of oxides and oxynitrides, this method's mean error, and its root-mean-square error in a change, were: density 1% low and 5% (45 cases); Young's modulus 18% low and 21% (29 cases); index 1% high and 3% (34 cases); dielectric constant κ 3% low and 37% (76 cases); Tauc gap 13% low and 23% (31 cases, and 1 with no value). Over amorphous materials of all sorts, they were 1% high and 2% for 50 bond lengths, and 1% high and 13% for 53 coordination numbers. No formation energy or thermal conductivity was compared.", "properties": {"density": {"bar": "met", "least_change_taken_as_resolved": "12%"}, "Young's modulus": {"bar": "missed, with an error in a change of 21% (23% among films), against a bar of 11% and 64% for predicting no change", "least_change_taken_as_resolved": "26%"}, "refractive index": {"bar": "missed, with an error in a change of 4.1% among films, against a bar of 3.5% and 19% for predicting no change", "least_change_taken_as_resolved": "7%"}, "dielectric constant κ": {"bar": "missed, with an error in a change of 37% (45% among films), against a bar of 15% and 90% for predicting no change", "least_change_taken_as_resolved": "57%"}, "mean bond length": {"bar": "missed, with an error in a change of 2.7% among films, against a bar of 2% and 22% for predicting no change", "least_change_taken_as_resolved": "4%"}, "mean coordination number": {"bar": "missed, with an error in a change of 13% (15% among films), against a bar of 10% and 69% for predicting no change", "least_change_taken_as_resolved": "17%"}}}, "atoms_in_the_cell": {"Al": 10, "O": 65, "Si": 7, "Sn": 18}, "density_g_per_cm3": 5.056, "youngs_modulus_gpa": 112.3, "mean_coordination": 5.229, "mean_bond_length_angstrom": 1.939, "formation_energy_ev_per_atom": -2.333, "static_dielectric_constant": 12.607, "refractive_index": 1.879, "bulk_modulus_gpa": 107.03, "shear_modulus_gpa": 42.373, "electronic_dielectric_constant": 3.418, "hse06_gap_between_levels_at_gamma_ev": 2.831, "failures": [], "structure_from_the_learned_potential": {"cubic_cell_side_angstrom": 10.626, "positions_angstrom": {"Al": [[2.959, 10.249, 0.41], [1.568, 0.378, 3.367], [3.485, 9.07, 3.149], [9.395, 6.585, 8.269], [5.803, 10.336, 9.278], [0.575, 8.525, 10.295], [7.765, 2.788, 1.451], [2.653, 7.159, 5.66], [4.987, 2.611, 2.585], [0.205, 4.567, 10.261]], "O": [[7.942, 1.767, 2.869], [8.96, 5.035, 7.376], [5.779, 6.745, 3.549], [8.642, 3.871, 4.656], [2.689, 7.133, 7.698], [7.228, 8.464, 5.036], [3.461, 4.541, 7.858], [7.084, 5.698, 5.479], [2.968, 5.553, 1.693], [4.435, 0.065, 8.009], [3.612, 3.291, 10.212], [4.078, 5.841, 5.494], [8.878, 2.258, 0.303], [0.371, 1.155, 7.615], [5.808, 6.257, 7.46], [10.514, 5.281, 1.278], [2.74, 4.294, 3.889], [0.466, 3.191, 3.977], [9.786, 7.011, 6.425], [2.052, 1.173, 0.087], [3.093, 2.22, 5.999], [7.856, 7.434, 8.729], [7.91, 4.55, 1.774], [7.487, 10.138, 8.127], [3.758, 6.299, 9.911], [1.564, 5.658, 5.973], [8.265, 6.865, 2.952], [2.245, 9.282, 9.734], [6.328, 1.468, 9.045], [10.596, 5.913, 3.885], [2.306, 9.935, 2.046], [1.28, 3.405, 0.946], [0.148, 2.962, 9.376], [5.45, 4.205, 3.193], [10.353, 8.025, 8.814], [0.588, 0.659, 4.907], [10.339, 10.255, 10.163], [7.086, 9.805, 10.566], [8.311, 0.873, 5.238], [9.704, 8.654, 4.255], [5.31, 1.532, 3.849], [5.946, 0.137, 5.888], [8.738, 2.465, 7.678], [0.427, 3.539, 6.716], [5.21, 9.551, 3.031], [10.179, 9.619, 6.642], [3.086, 7.487, 3.822], [9.489, 8.162, 0.575], [4.17, 8.464, 6.114], [5.16, 8.536, 9.096], [0.175, 1.025, 2.401], [6.031, 2.609, 1.082], [6.181, 2.911, 6.756], [9.342, 5.535, 9.803], [4.032, 7.987, 1.332], [6.68, 7.038, 0.646], [7.7, 9.479, 2.722], [1.342, 8.276, 5.458], [1.353, 5.422, 9.268], [4.695, 10.428, 0.234], [1.533, 7.401, 0.615], [6.453, 4.646, 9.293], [3.041, 10.457, 4.272], [3.374, 2.256, 2.053], [2.247, 10.262, 6.847]], "Si": [[0.723, 0.098, 6.474], [10.34, 2.602, 7.836], [8.228, 8.301, 3.754], [2.755, 5.762, 8.623], [10.416, 8.315, 5.687], [3.014, 6.864, 0.703], [2.665, 2.591, 0.671]], "Sn": [[2.778, 4.099, 6.008], [5.942, 8.918, 1.302], [7.05, 4.583, 7.18], [3.977, 0.508, 5.947], [10.601, 1.405, 0.379], [8.803, 6.338, 0.984], [1.05, 4.678, 2.779], [9.577, 1.97, 4.06], [3.386, 8.979, 8.078], [7.305, 1.224, 7.071], [5.729, 7.244, 5.633], [4.069, 5.736, 3.408], [6.039, 6.763, 9.362], [7.264, 5.103, 3.604], [10.194, 5.049, 5.621], [6.742, 0.233, 3.974], [8.683, 9.18, 9.477], [5.479, 3.003, 9.805]]}}, "structure_relaxed_by_dft": {"cubic_cell_side_angstrom": 10.617, "positions_angstrom": {"Al": [[2.956, 10.254, 0.407], [1.558, 0.364, 3.367], [3.479, 9.051, 3.135], [9.383, 6.583, 8.26], [5.8, 10.327, 9.279], [0.574, 8.513, 10.291], [7.747, 2.785, 1.441], [2.656, 7.155, 5.67], [4.975, 2.616, 2.586], [0.202, 4.566, 10.25]], "O": [[7.936, 1.759, 2.854], [8.965, 5.026, 7.374], [5.772, 6.748, 3.537], [8.637, 3.867, 4.641], [2.707, 7.122, 7.693], [7.231, 8.454, 5.032], [3.464, 4.527, 7.847], [7.079, 5.682, 5.475], [2.964, 5.539, 1.696], [4.44, 0.068, 8.007], [3.607, 3.313, 10.205], [4.079, 5.843, 5.494], [8.875, 2.269, 0.298], [0.373, 1.157, 7.621], [5.807, 6.251, 7.453], [10.493, 5.273, 1.277], [2.733, 4.29, 3.9], [0.466, 3.189, 3.943], [9.756, 7.012, 6.413], [2.056, 1.18, 0.074], [3.115, 2.21, 6.007], [7.847, 7.431, 8.728], [7.892, 4.545, 1.767], [7.475, 10.131, 8.12], [3.762, 6.288, 9.91], [1.56, 5.659, 5.982], [8.265, 6.852, 2.956], [2.243, 9.273, 9.733], [6.325, 1.467, 9.04], [10.596, 5.916, 3.878], [2.303, 9.926, 2.035], [1.266, 3.402, 0.939], [0.143, 2.972, 9.361], [5.441, 4.207, 3.195], [10.355, 8.01, 8.802], [0.59, 0.666, 4.908], [10.334, 10.247, 10.161], [7.082, 9.78, 10.556], [8.306, 0.874, 5.228], [9.71, 8.659, 4.242], [5.314, 1.534, 3.842], [5.94, 0.128, 5.872], [8.727, 2.463, 7.651], [0.43, 3.522, 6.678], [5.205, 9.543, 3.033], [10.154, 9.62, 6.639], [3.069, 7.475, 3.826], [9.479, 8.152, 0.571], [4.166, 8.468, 6.11], [5.153, 8.526, 9.098], [0.176, 1.019, 2.395], [6.013, 2.617, 1.079], [6.169, 2.908, 6.744], [9.328, 5.529, 9.791], [4.032, 7.969, 1.353], [6.669, 7.019, 0.653], [7.698, 9.468, 2.709], [1.342, 8.271, 5.481], [1.357, 5.414, 9.264], [4.694, 10.419, 0.239], [1.531, 7.389, 0.614], [6.454, 4.641, 9.291], [3.03, 10.436, 4.263], [3.364, 2.265, 2.054], [2.241, 10.248, 6.853]], "Si": [[0.72, 0.101, 6.474], [10.331, 2.605, 7.822], [8.234, 8.294, 3.745], [2.762, 5.751, 8.62], [10.401, 8.316, 5.684], [3.013, 6.854, 0.709], [2.661, 2.599, 0.667]], "Sn": [[2.75, 4.081, 6.008], [5.944, 8.897, 1.308], [7.057, 4.571, 7.178], [3.968, 0.48, 5.94], [10.595, 1.413, 0.376], [8.789, 6.332, 0.981], [1.055, 4.683, 2.766], [9.566, 1.971, 4.047], [3.385, 8.975, 8.081], [7.289, 1.217, 7.058], [5.725, 7.237, 5.631], [4.062, 5.732, 3.415], [6.033, 6.754, 9.354], [7.258, 5.1, 3.598], [10.182, 5.058, 5.611], [6.739, 0.227, 3.966], [8.683, 9.178, 9.458], [5.467, 3.003, 9.786]]}}, "run_times": ["melt and quench on the learned potential PET-MAD-S 1.6 (with VASP's single points, to correct its pressure), 6 runs (100 to 102 atoms): 2,628 to 4,649 s each on 16 vCPUs (AMD EPYC, Intel Xeon).", "r²SCAN+rVV10 relaxation in VASP, 6 runs (100 to 102 atoms): 263 to 697 s each on 16 vCPUs (AMD EPYC, Intel Xeon).", "r²SCAN response to a field in VASP, 4 runs (100 to 102 atoms): 771 to 1,670 s each on 16 vCPUs (AMD EPYC, Intel Xeon).", "r²SCAN+rVV10 force constants in VASP, 4 runs (100 to 102 atoms): 641 to 770 s each on 16 vCPUs (AMD EPYC, Intel Xeon).", "r²SCAN+rVV10 elastic constants in VASP, 6 runs (100 to 102 atoms): 965 to 1,516 s each on 16 vCPUs (AMD EPYC, Intel Xeon).", "HSE06 levels in VASP, 4 runs (100 to 102 atoms): 180 to 262 s each on 16 vCPUs (AMD EPYC).", "r²SCAN optical spectrum in VASP, 4 runs (100 to 102 atoms): 716 to 1,563 s each on 16 vCPUs (AMD EPYC, Intel Xeon)."]}